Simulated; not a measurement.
{"reaction": "GeF2Cl2 → GeFCl2 + F", "what": "Loss of F from dichlorodifluorogermane as a radical, in the gas", "about": "Each species is calculated as one uncharged molecule in vacuum, in its lowest form found, whatever its form in a real solid, liquid or vapour. Molecules are chosen to fill series, and some have never been made.", "series": ["Loss of F from MF2Cl2 as a radical, in the gas", "Loss of X from GeCl2X2 as a radical, in the gas", "Loss of F from GeF2Z2 as a radical, in the gas", "Loss of F from GeFₙCl₄₋ₙ as a radical, in the gas"], "method": {"program": "The DFT code, in Gaussian basis sets, with all electrons and scalar relativity (X2C).", "structures": "Shapes, conformers and spins were searched with the learned potential OrbMol-v2. The lowest few of each spin were then relaxed in PBE0-D3(BJ), which also gave the harmonic vibrations. That used x2c-TZVPPall on C and H, and the energies' basis on other atoms.", "energies": "Single points on those structures, each with a search for lower electronic states, in x2c-TZVPPall (quadruple zeta from K on) with added diffuse functions, and with no counterpoise correction. Open shells are unrestricted, and so is a singlet where that lowers it. Each species has the spin that is lowest in ωB97M-V, which is the main method. ωB97M(2) is a double hybrid.", "CCSD(T)": "On restricted Hartree–Fock orbitals, in x2c-TZVPPall, plus MP2's change on going to x2c-QZVPPall with added diffuse functions. Hf to Hg instead have cc-pwCVTZ-PP and cc-pwCVQZ-PP, with core potentials. The valence is correlated, with any shells just under it, and the rest is frozen. It isn't extrapolated to a complete basis.", "thermal_terms": "An ideal gas at 1 bar, of rigid rotors with PBE0-D3(BJ)'s unscaled harmonic vibrations. The entropy of modes under about 100 cm⁻¹ is damped by Grimme's formula. Only one conformer counts, so entropies and free energies of floppy molecules are rough. All the methods share these terms, and the spin–orbit shift.", "charges_and_bond_orders": "Intrinsic charges and spin populations come from the DFT code's own form of intrinsic atomic orbitals, and bond orders are Wiberg–Mayer indices in similar orbitals.", "spin_orbit_coupling": "Only degenerate radicals' first-order lowering is counted, from their PBE0 orbitals, or for a free atom from the DFT code's built-in PBE atom."}, "check_against_measurements": "On 36 measured main-group bond enthalpies (nearly all to H, halogens or alkyls, and none of them to Ga or In), ωB97M-V is off by a mean of 10 kJ/mol (3.1%), and passes the marks that were set beforehand. Its changes between like molecules are 18% off, and 40 of the 40 clear ones have the right sign. The other methods' mean errors are PBE0-D3(BJ) 4.7% on 39, r²SCAN-D4 5.4% on 39, ωB97M(2) 3.3%, CCSD(T) 3.3% on 38. Cases that the two ωB97M functionals were probably fitted to don't count for those.", "check_of_the_search": "Of 139 random reactions that were searched again, with 2.5 times the effort and other random starts, 0 of 263 species and 2 of 32 saddles came out over 4 kJ/mol lower. The largest fall in a barrier was 41 kJ/mol (13%). The reaction enthalpies moved by a mean of 0.1 kJ/mol (0.04%). That leaves out 1 whose repeat hadn't ended.", "products_less_reactants": {"enthalpy_at_298_K_kJ_per_mol": {"ωB97M-V": 500.1, "PBE0-D3(BJ)": 487.0, "r²SCAN-D4": 494.8, "ωB97M(2)": 509.4, "CCSD(T)": 513.0}, "agreement": "The 5 values agree on its sign. They span 26 kJ/mol, or 5% of ωB97M-V's.", "its_parts_kJ_per_mol": {"ωB97M-V electronic energy": 506.1, "spin–orbit shift": -1.7, "PBE0-D3(BJ) zero-point energy": -8.2, "heating to 298 K": 3.9}, "PBE0-D3(BJ)_entropy_at_298_K_J_per_mol_K": 151, "ωB97M-V_Gibbs_energy_at_1_bar_kJ_per_mol": {"298 K": 455, "500 K": 424, "700 K": 393}, "D3(BJ)_dispersion's_part_of_PBE0's_value_kJ_per_mol": 1.9}, "the_broken_bond_in_PBE0-D3(BJ)": {"ligand": "F", "distances_Å": {"Ge–F": 1.7}, "bond_order": 0.68, "relaxed_force_constant_N_per_m": 498, "ligand's_intrinsic_charge_e": -0.52, "ligand's_Bader_charge_e": -0.69, "electronic_energy_to_part_the_unrelaxed_fragments_kJ_per_mol": 500, "their_relaxation_afterwards_kJ_per_mol": {"the rest": -8, "the ligand": 0}}, "ceilings_on_the_rate": {"method": "A rough ceiling, as no path was searched: the equilibrium constant, times the rate at which the two products would rejoin if every collision of hard spheres 5 Å across did so, and at most kT/h. A barrier to rejoining, a change of spin or the need to line up makes the real rate lower, perhaps by powers of ten. It's the forward rate alone, in the high-pressure limit, so a small molecule at a reactor's pressure can be far slower, and a surface far faster. The rates aren't checked against measurements, and an error of 10 kJ/mol changes one 8-fold at 300 °C. The methods share their entropies, whose error can be tenfold too, and isn't in the spread.", "200 °C": {"log10_of_the_rate_per_s": {"ωB97M-V": -37.3, "PBE0-D3(BJ)": -35.9, "r²SCAN-D4": -36.7, "ωB97M(2)": -38.4, "CCSD(T)": -38.7}, "spread_across_methods_in_powers_of_ten": 2.9, "in_ωB97M-V": {"set_by": "the products' parting", "ΔH_kJ_per_mol": 501, "log10_of_the_prefactor_of_exp(−ΔH/RT)_per_s": 18.0}}, "300 °C": {"log10_of_the_rate_per_s": {"ωB97M-V": -27.7, "PBE0-D3(BJ)": -26.5, "r²SCAN-D4": -27.2, "ωB97M(2)": -28.6, "CCSD(T)": -28.9}, "spread_across_methods_in_powers_of_ten": 2.4, "in_ωB97M-V": {"set_by": "the products' parting", "ΔH_kJ_per_mol": 501, "log10_of_the_prefactor_of_exp(−ΔH/RT)_per_s": 17.9}}, "400 °C": {"log10_of_the_rate_per_s": {"ωB97M-V": -21.0, "PBE0-D3(BJ)": -20.0, "r²SCAN-D4": -20.6, "ωB97M(2)": -21.7, "CCSD(T)": -22.0}, "spread_across_methods_in_powers_of_ten": 2.0, "in_ωB97M-V": {"set_by": "the products' parting", "ΔH_kJ_per_mol": 501, "log10_of_the_prefactor_of_exp(−ΔH/RT)_per_s": 17.9}}}, "species": [{"species": "GeF2Cl2", "name": "dichlorodifluorogermane", "formula": "Cl2F2Ge", "spin": "singlet", "starts_relaxed": {"by the learned potential": 16, "by DFT, until clearly higher": 3}, "in_PBE0-D3(BJ)": {"bonds_to_the_centre": [{"ligand": "F", "count": 2, "distances_Å": {"Ge–F": 1.7}, "bond_order": 0.68, "relaxed_force_constant_N_per_m": 498, "ligand's_intrinsic_charge_e": -0.52}, {"ligand": "Cl", "count": 2, "distances_Å": {"Ge–Cl": 2.093}, "bond_order": 0.95, "relaxed_force_constant_N_per_m": 302, "ligand's_intrinsic_charge_e": -0.25}], "angles_degrees": {"Cl–Ge–Cl": [113], "Cl–Ge–F": [109], "F–Ge–F": [106]}, "centre's_charge_e": {"intrinsic": 1.54, "Bader": 2.36}, "dipole_moment_D": 1.28, "highest_filled_level_eV": -10.16, "orbital_gap_eV": 7.96, "zero_point_energy_kJ_per_mol": 20.3, "entropy_at_298_K_J_per_mol_K": 341, "strongest_harmonic_infrared_bands_[cm⁻¹,km/mol]": [[239, 57], [436, 19], [484, 111], [740, 88], [759, 90]], "atoms_Å": "Ge 0.000 0.000 0.000; F 1.266 -0.893 -0.700; F 0.569 1.597 0.127; Cl -0.397 -0.747 1.914; Cl -1.662 -0.042 -1.271"}}, {"species": "GeFCl2", "name": "dichlorofluorogermanium", "formula": "Cl2FGe", "spin": "doublet", "⟨S²⟩_in_ωB97M-V": 0.754, "starts_relaxed": {"by the learned potential": 16, "by DFT, until clearly higher": 3}, "in_PBE0-D3(BJ)": {"bonds_to_the_centre": [{"ligand": "F", "count": 1, "distances_Å": {"Ge–F": 1.727}, "bond_order": 0.71, "relaxed_force_constant_N_per_m": 425, "ligand's_intrinsic_charge_e": -0.52}, {"ligand": "Cl", "count": 2, "distances_Å": {"Ge–Cl": 2.144}, "bond_order": 0.98, "relaxed_force_constant_N_per_m": 233, "ligand's_intrinsic_charge_e": -0.26}], "angles_degrees": {"Cl–Ge–Cl": [111], "Cl–Ge–F": [106]}, "centre's_charge_e": {"intrinsic": 1.03, "Bader": 1.67}, "centre's_intrinsic_spin_population": 0.62, "dipole_moment_D": 1.56, "highest_filled_level_eV": -7.93, "orbital_gap_eV": 3.16, "zero_point_energy_kJ_per_mol": 12.0, "entropy_at_298_K_J_per_mol_K": 334, "strongest_harmonic_infrared_bands_[cm⁻¹,km/mol]": [[180, 7], [195, 9], [392, 24], [427, 103], [692, 97]], "atoms_Å": "Ge 0.000 0.000 0.000; F -1.080 0.837 1.056; Cl -0.175 0.943 -1.917; Cl 1.968 0.272 0.807"}}, {"species": "F", "name": "fluorine atom", "formula": "F", "smiles": "[F]", "spin": "doublet", "⟨S²⟩_in_ωB97M-V": 0.752}], "run_times": ["search over shapes, conformers and spins, with the learned potential OrbMol-v2, 2 runs (4 to 5 atoms): 14 to 17 s each on 4 vCPUs (AMD EPYC).", "PBE0-D3(BJ) relaxations and vibrations, in the DFT code, 3 runs (1 to 5 atoms): 4 to 323 s each on 4 vCPUs (AMD EPYC).", "single points in four functionals, with PBE0's charges and bond orders, in the DFT code, 3 runs (1 to 5 atoms): 3 to 43 s each on 4 vCPUs (AMD EPYC).", "CCSD(T) in a triple-zeta basis, and MP2 in a quadruple-zeta one, in the DFT code, 2 runs (4 to 5 atoms): 28 to 43 s each on 8 vCPUs (AMD EPYC).", "CCSD(T) in a triple-zeta basis, and MP2 in a quadruple-zeta one, in the DFT code (1 atoms): 4 s on 4 vCPUs (AMD EPYC).", "PBE0-D3(BJ) single points of the two unrelaxed fragments, in the DFT code (4 atoms): 7 s on 4 vCPUs (AMD EPYC)."]}